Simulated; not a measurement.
{"title": "SiH₂Cl₂(g) → SiH₂Cl* + Cl*, at the two atoms of one dimer (bare Ge and bare Sn) on otherwise H-covered Ge(001)-2×1", "sort": "dissociative adsorption", "process": "epitaxy on Ge from the vapour, or its doping, pretreatment or contamination", "equation": "SiH₂Cl₂(g) → SiH₂Cl* + Cl*", "surface": "H-covered Ge(001)-2×1: rows of dimers, eight to a cell. Each dangling bond bears H, except at the reacting site. The site is the two atoms of one dimer (Ge and Sn), which are bare. What it costs to uncover a site isn't counted. In the equation, * marks a group on the surface.", "molecules": ["dichlorosilane"], "series": [{"series": "dissociative adsorption, as the site's atoms change (reaction: SiH₂Cl₂(g) → SiH₂Cl* + Cl*; crystal: Ge; face: (001)-2×1; cover of the other sites: H; site: the two atoms of one dimer)", "what_changes": "the site's atoms", "here": "at the two atoms of one dimer (bare Ge and bare Sn)"}, {"series": "dissociative adsorption, as the reaction changes (crystal: Ge; face: (001)-2×1; cover of the other sites: H; at the two atoms of one dimer (bare Ge and bare Sn))", "what_changes": "the reaction", "here": "SiH₂Cl₂(g) → SiH₂Cl* + Cl*"}, {"series": "dissociative adsorption, as the site changes (reaction: SiH₂Cl₂(g) → SiH₂Cl* + Cl*; crystal: Ge; face: (001)-2×1; cover of the other sites: H; site's atoms: Ge and Sn)", "what_changes": "the site", "here": "at the two atoms of one dimer (bare Ge and bare Sn)"}], "method": {"slab": "The slab has 7 atomic layers, and was built at the bulk's r²SCAN+rVV10 lattice constants. Its lowest two layers are held, as is the underside's ending of H. The top's reconstruction and cover were chosen, and weren't tested against others. For this record DFT relaxed all but the 64 held atoms of the slab's 158 (SnGe₁₁₁H₄₆), in a periodic cell of 16.00 by 16.00 Å at 90° (2.56 nm²) that is 27.5 Å high.", "dft": "Plane-wave PAW DFT in our DFT code, with a cutoff of 510 eV (around which the plane waves fade out), the single k-point (0.25, 0.25), Gaussian smearing of 0.02 eV and a dipole correction. Each gas is one molecule in a box, at the same cutoff. Structures were converged on r²SCAN+rVV10's own forces, to 0.03 eV/Å unless a doubt says otherwise, by our optimiser, in which a learned potential only chooses the next point. Each energy is then a single point with a search for lower electronic states, magnetic ones included. The values in HSE06-D3(BJ), rev-vdW-DF2 and RPBE are such single points on r²SCAN+rVV10's structures, and not those methods' own minima or saddles. RPBE has no dispersion term, so can put a state that dispersion binds, as it does a large adsorbed molecule, far too high.", "search": "Paths were searched with the potential PET-MAD (PET-MAD-S 1.6, learned from r²SCAN without spin), with D3(BJ) added. From 2 choices of reacting atoms it relaxed 112 poses with the bonds half made, tried to climb from 17 of them to saddles, and drove the bonds from 10 other starts, and found 10 paths, repeats included. The choices were of these sorts: SiH₂Cl goes to the Ge atom and Cl to the Sn atom; SiH₂Cl goes to the Sn atom and Cl to the Ge atom. 3 of the lowest paths were then tried in DFT. The record gives one that runs downhill from the gas if there is one, and otherwise the lowest, preferring those without side reactions. Each saddle has a negative curvature in DFT, and was followed down on both sides. A lower path, or another reaction altogether, may exist. Any barrier between the gas and the path's start wasn't searched for in DFT.", "clusters": "A value “on a cluster” is the slab's in HSE06-D3(BJ), plus the named method's less HSE06-D3(BJ)'s on H14Cl2Ge8SiSn, which is cut from each structure around the reacting atoms, with H on its 12 cut bonds. A gas is its own cluster. Those runs are our DFT code's, all-electron and scalar-relativistic, with the functionals in x2c-TZVPPall with added diffuse functions, and with no counterpoise correction. Whatever the cluster leaves out, such as most of a molecule's binding by dispersion, stays the hybrid's. As a test of the cut, the change from r²SCAN+rVV10 to HSE06-D3(BJ) in the barrier differs by 0.07 eV between cluster and slab, or 13% of that value.", "zero_point_terms": "They are harmonic, from the vibrations of 11 atoms at and around the reacting bonds, with all the others held. Each is for r²SCAN+rVV10's own states, and needn't suit a method whose value is between others.", "warnings": "The optimiser's points go through the program's interface for dynamics, which can warn of a trajectory's energy whenever the search jumps to an unrelated structure. A real change of electronic state at a given structure shows against its single point, and is then listed as a doubt."}, "known_errors": ["This sort of step missed our check against measurements. Against 3 measured activation energies of hydrides' and HCl's sticking on Si(001) and Ge(001), with zero-point terms added and the lowest of our mechanisms for each, r²SCAN+rVV10 was off by 0.33 eV on average (98% of their mean size), and too low in each. On the same structures the error was 0.26 eV (77%) in HSE06-D3(BJ), 0.21 eV (62%) in rev-vdW-DF2, 0.19 eV (57%) in RPBE. An apparent activation energy of sticking is only a rough measure of the saddle's energy from the gas.", "In 94 random steps of this kind, a second search with two to four times the tries found a path more than 0.1 eV lower, or one with no barrier, in 6, where barriers averaged 1.0 eV. Six slower ones hadn't ended, and neither search can find a mechanism that wasn't among its routes.", "On our structures, mostly of non-metals, VASP's single points repeated 133 of r²SCAN+rVV10's barriers to 0.008 eV on average (1% of their mean size), and 159 reaction energies to 0.012 eV (1%). A finer k-mesh moved such values by under 0.01 eV on average (under 1%), and by 0.17 eV at most.", "Energies are electronic ones, extrapolated to no smearing, with no zero-point, thermal or entropy terms and no spin–orbit coupling. They hold for this slab and coverage, and the slab's size wasn't varied for this case."], "doubts": ["Some of these results are doubtful; see the notes after them."], "reacting_bonds": {"site_and_mechanism": "SiH₂Cl goes to the Ge atom and Cl to the Sn atom", "bonds_to_form": ["Si159–Ge11", "Cl160–Sn12"], "bonds_to_break": ["Si159–Cl160"]}, "outcome": "One saddle was found on the path.", "values": [{"quantity": "barrier", "definition": "The energy of the saddle less that of the adsorbed complex. The path itself starts 0.07 eV above the latter, and no barrier between those two was calculated.", "eV": {"r²SCAN+rVV10": 0.55, "HSE06-D3(BJ)": 0.65, "rev-vdW-DF2": 0.7, "RPBE": 0.39, "ωB97M-V on a cluster": 0.76}, "agreement": "The slab's 3 methods with dispersion span 0.15 eV, or 27% of r²SCAN+rVV10's value.", "zero_point_term_to_add_eV": {"r²SCAN+rVV10": -0.03}}, {"quantity": "saddle's energy from the gas", "definition": "The energy of the saddle less that of the reactants apart. It's negative where the saddle lies below the gas's level.", "eV": {"r²SCAN+rVV10": 0.11, "HSE06-D3(BJ)": 0.03, "rev-vdW-DF2": 0.31, "RPBE": 0.79, "ωB97M-V on a cluster": 0.15}, "agreement": "The slab's 3 methods with dispersion agree on the sign, and span 0.28 eV, or 255% of r²SCAN+rVV10's value. RPBE, without dispersion, has the same sign as r²SCAN+rVV10.", "zero_point_term_to_add_eV": {"r²SCAN+rVV10": -0.01}}, {"quantity": "reverse barrier", "definition": "The energy of the saddle less that of the path's end.", "eV": {"r²SCAN+rVV10": 1.55, "HSE06-D3(BJ)": 1.64, "rev-vdW-DF2": 1.39, "RPBE": 1.39, "ωB97M-V on a cluster": 1.71}, "agreement": "The slab's 3 methods with dispersion span 0.25 eV, or 16% of r²SCAN+rVV10's value.", "zero_point_term_to_add_eV": {"r²SCAN+rVV10": -0.02}}, {"quantity": "largest rise", "definition": "Each method's own largest rise from one state to a later one, between the reactants and the products, among the states that it calculated. In r²SCAN+rVV10 it's from the adsorbed complex to the saddle.", "eV": {"r²SCAN+rVV10": 0.55, "HSE06-D3(BJ)": 0.65, "rev-vdW-DF2": 0.7, "RPBE": 0.79, "ωB97M-V on a cluster": 0.76}, "agreement": "The slab's 3 methods with dispersion span 0.15 eV, or 27% of r²SCAN+rVV10's value.", "zero_point_term_to_add_eV": {"r²SCAN+rVV10": -0.03}}, {"quantity": "adsorption energy", "definition": "The energy of the adsorbed complex less that of the reactants apart. It's negative where the gas binds, before it reacts. Only places near the reacting sites were searched.", "eV": {"r²SCAN+rVV10": -0.44, "HSE06-D3(BJ)": -0.62, "rev-vdW-DF2": -0.39, "RPBE": 0.41, "ωB97M-V on a cluster": -0.6}, "agreement": "The slab's 3 methods with dispersion agree on the sign, and span 0.23 eV, or 52% of r²SCAN+rVV10's value. RPBE, without dispersion, has the opposite sign to r²SCAN+rVV10.", "zero_point_term_to_add_eV": {"r²SCAN+rVV10": 0.02}}, {"quantity": "reaction energy", "definition": "The energy of the path's end less that of the reactants apart. It's negative where the step releases energy. The product is the minimum in which this path ends, and may not be the lowest.", "eV": {"r²SCAN+rVV10": -1.44, "HSE06-D3(BJ)": -1.61, "rev-vdW-DF2": -1.08, "RPBE": -0.6, "ωB97M-V on a cluster": -1.56}, "agreement": "The slab's 3 methods with dispersion agree on the sign, and span 0.53 eV, or 37% of r²SCAN+rVV10's value. RPBE, without dispersion, has the same sign as r²SCAN+rVV10.", "zero_point_term_to_add_eV": {"r²SCAN+rVV10": 0.0}}, {"quantity": "reaction energy to the lowest product found", "definition": "The same equation's energy, to the lowest product of a separate search over sites and conformers, which a learned potential proposed and DFT relaxed. No path to that product was calculated. This case's series take this value. Its route or site, before it relaxed: SiH₂Cl goes to the Ge atom and Cl to the Sn atom. In it Ge11 is bonded to Si159, Ge23, Ge27 and Sn12; Sn12 is bonded to Cl160, Ge28, Ge24 and Ge11; Si159 is bonded to H162, H163, Cl161 and Ge11; Cl160 is bonded to Sn12. It's the lower of the two in r²SCAN+rVV10, but in RPBE the product of the plain reaction energy lies lower.", "eV": {"r²SCAN+rVV10": -1.49, "HSE06-D3(BJ)": -1.66, "rev-vdW-DF2": -1.12, "RPBE": -0.54}, "agreement": "The slab's 3 methods with dispersion agree on the sign, and span 0.54 eV, or 36% of r²SCAN+rVV10's value. RPBE, without dispersion, has the same sign as r²SCAN+rVV10."}], "rate_constants": {"about": "log₁₀ of rates in s⁻¹ over one saddle at one site, by harmonic transition-state theory. Each takes its method's energies, and r²SCAN+rVV10's quantum vibrations of the atoms that the zero-point terms cover, with those under 50 cm⁻¹ raised to that. The spread is that of the methods with dispersion. It isn't the whole error, since tunnelling, other paths, anharmonic motion and the other atoms' entropy are left out. None is given where a barrier is too low for the theory, or from a molecule that the method binds by under 3kT. They haven't been checked against measurements, and aren't rates of growth or etching.", "tables": [{"of": "From the gas over the saddle. It's for a free site and an ideal gas at 1 Torr, and holds while adsorbed molecules mostly desorb again. None is given where they would mostly fill the site.", "rates": [{"celsius": 300, "log10_per_second": {"r²SCAN+rVV10": -0.2, "HSE06-D3(BJ)": 0.5, "rev-vdW-DF2": -2.0, "RPBE": -6.2, "ωB97M-V on a cluster": -0.6}, "spread_in_decades": 2.5}, {"celsius": 400, "log10_per_second": {"r²SCAN+rVV10": 0.0, "HSE06-D3(BJ)": 0.6, "rev-vdW-DF2": -1.5, "RPBE": -5.1, "ωB97M-V on a cluster": -0.3}, "spread_in_decades": 2.1}, {"celsius": 500, "log10_per_second": {"r²SCAN+rVV10": 0.2, "HSE06-D3(BJ)": 0.8, "rev-vdW-DF2": -1.1, "RPBE": -4.2, "ωB97M-V on a cluster": -0.1}, "spread_in_decades": 1.9}]}, {"of": "From the adsorbed complex over the saddle. The molecule can desorb instead, so this doesn't rank gases by how readily they react.", "rates": [{"celsius": 300, "log10_per_second": {"r²SCAN+rVV10": 7.4, "HSE06-D3(BJ)": 6.5, "rev-vdW-DF2": 6.1, "RPBE": null, "ωB97M-V on a cluster": 5.6}, "spread_in_decades": 1.8}, {"celsius": 400, "log10_per_second": {"r²SCAN+rVV10": 8.1, "HSE06-D3(BJ)": 7.4, "rev-vdW-DF2": 7.0, "RPBE": null, "ωB97M-V on a cluster": 6.5}, "spread_in_decades": 1.6}, {"celsius": 500, "log10_per_second": {"r²SCAN+rVV10": 8.6, "HSE06-D3(BJ)": 8.0, "rev-vdW-DF2": 7.6, "RPBE": null, "ωB97M-V on a cluster": 7.2}, "spread_in_decades": 1.4}]}, {"of": "Backwards from the path's end over the saddle.", "rates": [{"celsius": 300, "log10_per_second": {"r²SCAN+rVV10": -1.3, "HSE06-D3(BJ)": -2.1, "rev-vdW-DF2": 0.1, "RPBE": 0.1, "ωB97M-V on a cluster": -2.7}, "spread_in_decades": 2.8}, {"celsius": 400, "log10_per_second": {"r²SCAN+rVV10": 0.7, "HSE06-D3(BJ)": 0.0, "rev-vdW-DF2": 1.9, "RPBE": 1.9, "ωB97M-V on a cluster": -0.5}, "spread_in_decades": 2.4}, {"celsius": 500, "log10_per_second": {"r²SCAN+rVV10": 2.2, "HSE06-D3(BJ)": 1.6, "rev-vdW-DF2": 3.2, "RPBE": 3.2, "ωB97M-V on a cluster": 1.1}, "spread_in_decades": 2.1}]}]}, "states": {"about": "All of these are r²SCAN+rVV10's, unless a key names another method. An atom's number is its place in the cell, and a bonded neighbour is any atom within about 1.3 times the sum of the covalent radii, which at a saddle can be a mere contact. Energies count from the surface before the step, with any arriving gas far away. An imaginary wavenumber is from DFT's curvature along a direction that the optimiser's model gave, so its size is a lower limit. Stiff vibrations are the harmonic ones above 1300 cm⁻¹, of the atoms around the reacting bonds alone. Bader's charges are left out where their basins were doubtful, and on a slab with covalent bonds between like atoms, where their signs can mislead. Löwdin's are on another scale, and are too positive by the electrons that their orbitals miss, as their mean shows. A slab's gap and edges are those of the whole thin slab at its k-points, surface states and underside included, so they aren't the material's own. Those points omit Γ, so they can overstate even the slab's gap, and serve only to compare states. Where a molecule has no bound empty level, its LUMO is a state of its box. The dipole is the whole cell's, and is positive where its positive end is on top.", "in_order": [{"state": "the surface before the step", "is": "a minimum", "bonded_neighbours_Å": {"Ge11": "Ge23 2.43, Ge27 2.43, Sn12 2.73", "Sn12": "Ge28 2.71, Ge24 2.71, Ge11 2.73"}, "loewdin_charges_e": {"Ge11": 0.16, "Sn12": 0.08, "mean of all atoms": 0.03}, "gap_eV": {"r²SCAN+rVV10": 1.05, "HSE06-D3(BJ)": 1.43}, "band_edges_from_the_vacuum_eV": {"r²SCAN+rVV10": {"highest_filled": -5.06, "lowest_empty": -4.02}, "HSE06-D3(BJ)": {"highest_filled": -5.22, "lowest_empty": -3.79}}, "dipole_e_Å": 0.17}, {"state": "the arriving gas", "is": "a molecule of SiH₂Cl₂", "lengths_Å": {"Si159–Cl160": 2.04}, "stiff_vibrations_per_cm": [2268, 2280], "bonded_neighbours_Å": {"Si159": "H162 1.47, H163 1.47, Cl160 2.04, Cl161 2.04", "Cl160": "Si159 2.04"}, "loewdin_charges_e": {"Si159": 0.97, "Cl160": -0.24, "mean of all atoms": 0.07}, "homo_lumo_gap_eV": {"r²SCAN+rVV10": 7.38, "HSE06-D3(BJ)": 8.03}}, {"state": "the adsorbed complex", "is": "a minimum off the path, the lowest that was found with the gas whole, which may lie at another site", "energy_eV": -0.44, "lengths_Å": {"Si159–Cl160": 2.07, "Cl160–Ge11": 3.06, "Si159–H154": 2.66}, "stiff_vibrations_per_cm": [2257, 2288], "bonded_neighbours_Å": {"Ge11": "Ge23 2.45, Ge27 2.45, Sn12 2.73", "H154": "Ge10 1.55", "Si159": "H163 1.47, H162 1.47, Cl161 2.04, Cl160 2.07", "Cl160": "Si159 2.07"}, "loewdin_charges_e": {"Ge11": 0.15, "H154": -0.05, "Si159": 0.92, "Cl160": -0.18, "mean of all atoms": 0.03}, "gap_eV": {"r²SCAN+rVV10": 1.26, "HSE06-D3(BJ)": 1.65}, "dipole_e_Å": 0.27}, {"state": "the path's start", "is": "a minimum", "energy_eV": -0.37, "lengths_Å": {"Si159–Ge11": 3.86, "Cl160–Sn12": 2.97, "Si159–Cl160": 2.08}}, {"state": "the saddle", "is": "a saddle", "energy_eV": 0.11, "lengths_Å": {"Si159–Ge11": 2.61, "Cl160–Sn12": 2.58, "Si159–Cl160": 2.39}, "angles_deg": {"Cl160–Si159–Ge11": 84, "Si159–Cl160–Sn12": 101}, "imaginary_wavenumber_per_cm": 145, "stiff_vibrations_per_cm": [2170, 2227], "bonded_neighbours_Å": {"Ge11": "Ge27 2.46, Ge23 2.47, Si159 2.61, Sn12 2.62", "Sn12": "Cl160 2.58, Ge28 2.60, Ge24 2.60, Ge11 2.62", "Si159": "H163 1.48, H162 1.48, Cl161 2.12, Cl160 2.39, Ge11 2.61", "Cl160": "Si159 2.39, Sn12 2.58"}, "loewdin_charges_e": {"Ge11": -0.15, "Sn12": 0.47, "Si159": 0.76, "Cl160": -0.2, "mean of all atoms": 0.03}, "gap_eV": {"r²SCAN+rVV10": 1.77, "HSE06-D3(BJ)": 2.16}, "dipole_e_Å": -0.37}, {"state": "the path's end", "is": "a minimum", "energy_eV": -1.44, "lengths_Å": {"Si159–Ge11": 2.37, "Cl160–Sn12": 2.37, "Si159–Cl160": 4.35}, "stiff_vibrations_per_cm": [2203, 2226], "bonded_neighbours_Å": {"Ge11": "Si159 2.37, Ge27 2.45, Ge23 2.45, Sn12 2.67", "Sn12": "Cl160 2.37, Ge24 2.61, Ge28 2.61, Ge11 2.67", "Si159": "H163 1.48, H162 1.48, Cl161 2.06, Ge11 2.37", "Cl160": "Sn12 2.37"}, "loewdin_charges_e": {"Ge11": -0.13, "Sn12": 0.56, "Si159": 0.67, "Cl160": -0.34, "mean of all atoms": 0.03}, "gap_eV": {"r²SCAN+rVV10": 1.78, "HSE06-D3(BJ)": 2.17}, "dipole_e_Å": -0.17}]}, "structures": {"about": "Positions in Å of the reacting groups and the atoms that hold them, with the vacuum along +z. The slab is periodic in its plane, so two bonded atoms may be printed a cell apart. The minima and saddles are r²SCAN+rVV10's.", "the path's start": "Ge11 8.25 8.00 15.80; Sn12 10.90 8.00 15.20; Ge23 8.11 6.10 14.14; Ge24 11.92 5.89 14.06; Ge27 8.11 9.90 14.14; Ge28 11.92 10.11 14.05; Si159 10.49 7.86 18.95; Cl160 12.25 7.98 17.85; Cl161 11.01 7.72 20.91; H162 9.75 9.11 18.72; H163 9.79 6.63 18.54", "the saddle": "Ge11 8.48 8.00 15.54; Sn12 11.09 8.00 15.24; Ge23 8.08 6.03 14.11; Ge24 11.95 5.85 14.07; Ge27 8.08 9.97 14.11; Ge28 11.94 10.15 14.06; Si159 8.57 8.00 18.14; Cl160 10.93 8.07 17.81; Cl161 9.07 8.21 20.20; H162 7.62 9.14 18.13; H163 8.04 6.62 18.17", "the path's end": "Ge11 8.56 8.00 15.40; Sn12 11.23 7.99 15.45; Ge23 8.10 5.99 14.07; Ge24 11.92 5.89 14.07; Ge27 8.09 10.02 14.08; Ge28 11.92 10.11 14.08; Si159 7.66 7.95 17.59; Cl160 12.01 7.92 17.69; Cl161 8.35 9.58 18.64; H162 6.18 8.02 17.57; H163 8.10 6.73 18.30"}, "notes_on_the_results": {"doubts": ["One of the potential's lowest adsorbed complexes reacted as DFT relaxed it, by this step or another, so there may be a way with no barrier, or a deeper well before the saddle."]}, "run_times": ["relaxations with the learned potential PET-MAD and D3(BJ) (158 atoms): 48 s on 8 vCPUs (AMD EPYC).", "r²SCAN+rVV10 relaxation in our DFT code, with the learned potential PET-MAD choosing the steps, 9 runs (158 to 163 atoms): 99 to 1,342 s each on 16 vCPUs (AMD EPYC, Intel Xeon).", "r²SCAN+rVV10 single point in our DFT code, with a search for lower electronic states, 12 runs (158 to 163 atoms): 179 to 774 s each on 16 vCPUs (AMD EPYC, Intel Xeon, Intel Xeon 6975P-C).", "search for the step's paths with the learned potential PET-MAD and D3(BJ) (163 atoms): 1,269 s on 16 vCPUs (Intel Xeon).", "r²SCAN+rVV10 relaxation of a molecule in our DFT code, with the learned potential PET-MAD choosing the steps (5 atoms): 17 s on 8 vCPUs (AMD EPYC).", "r²SCAN+rVV10 single point of a molecule in our DFT code, with a search for lower electronic states (5 atoms): 21 s on 8 vCPUs (AMD EPYC).", "r²SCAN+rVV10 search for saddles and their ends in our DFT code, with the learned potential PET-MAD choosing the steps (163 atoms): 8,949 s on 16 vCPUs (Intel Xeon).", "search for the lowest product with the learned potential PET-MAD and D3(BJ) (163 atoms): 547 s on 16 vCPUs (AMD EPYC).", "rev-vdW-DF2 single point in our DFT code, with a search for lower electronic states, 2 runs (158 to 163 atoms): 177 to 657 s each on 16 vCPUs (AMD EPYC, Intel Xeon).", "RPBE single point in our DFT code, with a search for lower electronic states, 2 runs (158 to 163 atoms): 321 to 377 s each on 16 vCPUs (AMD EPYC 9755, Intel Xeon).", "HSE06-D3(BJ) single point in our DFT code, with a search for lower electronic states, 2 runs (158 to 163 atoms): 40 to 44 s each on one H100.", "ωB97M-V single point in our DFT code, with a search for lower electronic states (163 atoms): 128 s on one H100.", "rev-vdW-DF2 single point of a molecule in our DFT code, with a search for lower electronic states (5 atoms): 11 s on 8 vCPUs (AMD EPYC).", "RPBE single point of a molecule in our DFT code, with a search for lower electronic states (5 atoms): 7 s on 8 vCPUs (AMD EPYC).", "HSE06-D3(BJ) single point of a molecule in our DFT code, with a search for lower electronic states (5 atoms): 16 s on 8 vCPUs (AMD EPYC).", "rev-vdW-DF2 single points on 3 structures in our DFT code, with a search for lower electronic states (163 atoms): 1,318 s on 16 vCPUs (Intel Xeon).", "RPBE single points on 3 structures in our DFT code, with a search for lower electronic states (163 atoms): 582 s on 16 vCPUs (AMD EPYC).", "HSE06-D3(BJ) single points on 3 structures in our DFT code, with a search for lower electronic states (163 atoms): 131 s on one H100.", "r²SCAN+rVV10 force constants by finite differences in our DFT code, 4 runs (158 to 163 atoms): 1,089 to 6,790 s each on 16 vCPUs (AMD EPYC, Intel Xeon).", "r²SCAN+rVV10 force constants by finite differences in our DFT code (5 atoms): 58 s on 8 vCPUs (AMD EPYC).", "single points of a molecule or a capped cluster in HSE06-D3(BJ), ωB97M-V, r²SCAN+rVV10, in a triple-zeta basis, in our DFT code, 2 runs (5 to 21 atoms): 3 to 44 s each on 8 vCPUs (AMD EPYC, AMD EPYC 9755).", "single points of a molecule or a capped cluster in HSE06-D3(BJ), ωB97M-V, r²SCAN+rVV10, in a triple-zeta basis, in our DFT code, 3 runs (26 atoms): 44 to 176 s each on 16 vCPUs (AMD EPYC, Intel Xeon)."]}